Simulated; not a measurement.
{"formula": "VF4", "space_group": "Pnnm", "property": "refractive index and optical absorption", "method": {"name": "r²SCAN+U+rVV10 by independent particles, moved to HSE06's gap, without excitons, local fields, phonons or spin–orbit coupling", "program": "dft", "known_error": "We have no test on magnets, and in our tests on 54 other crystals with direct gaps over 1.2 eV, it missed the refractive index measured below the gap by 3% on average."}, "notes": ["The onsets share the error of HSE06's gap. In our tests on 44 magnetic insulators of 3d metals, HSE06 missed the measured gap, mostly an edge of absorption, by 0.7 eV on average, and was usually too wide.", "The remaining notes are on the crystal's structure and ground state.", "In our tests on five chlorides and bromides, the gap in r²SCAN with a U was up to 1.5 eV too narrow. We have tested no fluoride, whose gap may be several eV too narrow.", "r²SCAN+U+rVV10 can choose the wrong magnetic order, or give one to a crystal that really has none.", "A U can give moments to a compound with one d electron that really has none, as it does the metal SrVO₃, and VO₂, whose ions really pair.", "With a U, an order of the d orbitals can distort a crystal far more than it really does."], "caution": "Some of these results are doubtful; see the notes after them.", "values": {"refractive_index_at_long_wavelengths": 1.62, "electronic_permittivity": 2.61, "refractive_index_at_589_nm": 1.64, "refractive_index_at_589_nm_by_polarisation": {"along a": 1.63, "along b": 1.74, "along c": 1.55}, "birefringence_at_long_wavelengths": 0.172, "birefringence_at_589_nm": 0.184, "abbe_number": 35, "onset_of_direct_absorption_at_1_per_μm_eV": 3.55, "onset_above_band_gap_eV": 0.15, "onset_of_direct_absorption_at_10_per_μm_eV": 5.49, "direct_absorption_at_589_nm_per_μm": 0, "efficiency_of_an_ideal_solar_cell_0.5_μm_thick_by_direct_absorption_percent": 0.6}, "structure": {"cell": {"a": 7.702, "b": 8.989, "c": 3.832}, "sites": [["V", "4g", 0.2025, 0.0291, 0], ["F", "4g", 0.0267, 0.8731, 0], ["F", "4g", 0.2903, 0.2037, 0], ["F", "4g", 0.3056, 0.5285, 0], ["F", "4g", 0.36, 0.8936, 0]], "relaxed_in": "r²SCAN+U+rVV10 (U = 1 eV on V)", "starting_structure": "a calculated one from the Materials Project"}, "ground_state": {"method": "r²SCAN+U+rVV10", "program": "dft", "energy_above_hull_meV_per_atom": 26, "magnetic_order": "antiferromagnetic"}, "notes_on_the_results": {"notes": ["Every transition is moved up by 1.83 eV, which makes the least direct gap 3.40 eV, as in HSE06. That is also its band gap.", "The transition across r²SCAN+U+rVV10's least direct gap is forbidden or nearly so: its Kane energy 2|p|²/m is under 0.01 eV. No transition at that point up to 3.0 eV higher has a mean Kane energy of 1 eV.", "Some polarisation reaches 1 per μm at 3.54 eV, and each has done so by 5.43 eV. But they don't all reach it at once until 6.14 eV. By axis, it is first reached at 5.42 eV along a, 3.54 eV along b and 4.89 eV along c.", "Up to 10 eV, the mean ε₂, smoothed by 0.1 eV, has 5 peaks, of which the lowest in energy and the most prominent are 0.18 at 3.6 eV, 0.67 at 5.5 eV, 2.8 at 7.0 eV and 3.5 at 8.9 eV.", "The shift exceeds the gap that it corrects, so the strength of the absorption near the edge is uncertain. Where that absorption is strong, the index is uncertain too, even at long wavelengths. In a magnet one shift for all transitions is crude, and those within an ion's own shell, which colour many such crystals, are missing. Local fields would lower the index and the absorption most for light polarised perpendicular to its chains.", "The remaining notes are on the crystal's structure and ground state.", "The crystal's relaxation began in space group Pnma with 40 atoms in the primitive cell, and ended within 0.03 Å of the higher symmetry of space group Pnnm.", "The crystal lies 26 meV per atom above another structure of this formula, a measured one (COD 1539645) in space group P2_1/c."]}, "run_times": {"this_property": ["HSE06 single point with band energies (40 atoms, 16 k-points, bands at 4 k-points, spin-polarised): 3.2 min on 32 vCPUs (Intel Xeon).", "r²SCAN+U+rVV10 single point with independent-particle optics (40 atoms, 80 k-points, 320 bands, k·p interpolation between the k-points, spin-polarised): 10 min on 16 vCPUs (Intel Xeon).", "r²SCAN+U+rVV10 single point with independent-particle optics (40 atoms, 80 k-points, 1 k-point for the optics, 96 empty bands, spin-polarised): 9.3 min on 16 vCPUs (Intel Xeon).", "Together these used 7.0 vCPU-hours."]}}